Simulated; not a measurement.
{"formula": "MnInTiSe3", "space_group": "P2_1/m", "property": "magnetic ground state among collinear orders", "method": {"name": "r²SCAN", "program": "dft", "known_error": "On insulators without a U in our tests, it told rightly whether a magnet has a net moment or is an antiferromagnet in 124 of 135, missed measured ordered moments by 0.4 μB on average, and gave an order to 9 of 22 that really have none. Its competing phases and elements may have used one too. Put on one zero, their energies agreed within 0.13 meV per atom in nine of ten, but about one magnetic run in fifty ended in another state."}, "notes": ["The moments are spins alone, and a site's is that within a sphere whose radius is about 0.4 of its atom's shortest bond."], "caution": "Some of these results are doubtful; see the notes after them.", "structure": {"cell": {"a": 3.824, "b": 10.267, "c": 7.362, "beta": 103.68}, "sites": [["Mn", "2e", 0.4971, 0.25, 0.9081], ["In", "2e", 0.7788, 0.25, 0.4859], ["Ti", "2a", 0, 0, 0], ["Se", "2e", 0.0904, 0.25, 0.1296], ["Se", "4f", 0.3709, 0.0388, 0.7497]], "relaxed_in": "r²SCAN", "starting_structure": "a calculated one from the Alexandria database"}, "values": {"magnetic_order": "antiferromagnetic", "kind_of_order_is_decided_in_this_method": true, "net_moment_μB_per_formula_unit": 0.0, "site_moments_μB": {"Mn": [3.95, -3.95], "Ti": [0.75, -0.75]}, "list_of_orders": [{"order": "the ground state's order (spins opposed in all of the Mn–Mn pairs at 3.82 Å, all at 5.30 Å and half at 7.41 Å)", "energy_meV_per_magnetic_atom": -16.3}, {"order": "spins opposed in none of the Mn–Mn pairs at 3.82 Å, none at 5.30 Å and all at 7.41 Å", "energy_meV_per_magnetic_atom": -7.5}, {"order": "parallel spins on Mn with Ti opposed", "energy_meV_per_magnetic_atom": 0}, {"order": "spins opposed in all of the Mn–Mn pairs at 3.82 Å, none at 5.30 Å and half at 7.41 Å", "energy_meV_per_magnetic_atom": 33}]}, "ground_state": {"method": "r²SCAN", "program": "dft", "energy_above_hull_meV_per_atom": 86}, "notes_on_the_results": {"notes": ["By their coarse meshes of k-points, the list's energies can be several meV off.", "The crystal's relaxation began in space group Cmcm with 12 atoms in the primitive cell, and didn't keep that symmetry.", "Spins are opposed in all of the Mn–Ti pairs at 3.18 Å and in none at 3.36 Å. The spins form alternating (1 0 −2) layers, 1.1 Å apart.", "This is the lowest state found from 16 collinear starts. The list's distances and energies, per Mn or Ti atom, are from rougher runs with fewer k-points, on one structure from earlier in the search, far from the final one. With the two compared states relaxed and with the full k-points, this state lies 27 meV per Mn or Ti atom below the state whose large Mn spins are parallel. The list leaves out further states, from +56 up. In the list, the states at −7.5, 0 and +33 are metals.", "Without a U, the gap in r²SCAN of a compound with moments on an open d shell can be several times too narrow."]}}